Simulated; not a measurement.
{"formula": "Cd4ZnO5", "space_group": "R3m", "property": "infrared spectrum", "method": {"name": "r²SCAN, from the harmonic vibrations at Γ and the Born charges", "program": "dft", "known_error": "In our tests of r²SCAN on 200 measured infrared and Raman lines of 41 crystals, half of the frequencies were within 1.6% and nine in ten within 7%, soft ones worst, but no intensity was compared with a measurement."}, "notes": ["By symmetry, the optical modes are 9A1 + 9E, seen in both Raman and infrared spectra.", "Only a few kinds of bond are examined in naming a mode's motion, so it may also stretch others.", "The lines are at their harmonic, transverse frequencies. Stability away from Γ wasn't calculated. Intensities are areas, averaged over directions and for a mole of the formula as it's written. A relative one has the largest as 100. Brackets give the direction of the field that is absorbed. Only the main shares of the kinetic energy are given.", "The remaining notes are on the crystal's structure and ground state.", "The gap of an oxide of Zn, Cd, In or tetravalent Sn in r²SCAN is often half the real one."], "caution": "Some of these results are doubtful; see the notes after them.", "values": {"infrared_active_lines": 18, "strongest_line_cm-1": null}, "structure": {"cell": {"a": 3.489, "c": 43.648}, "sites": [["Cd", "3a", 0, 0, 0], ["Cd", "3a", 0, 0, 0.1951], ["Cd", "3a", 0, 0, 0.4025], ["Cd", "3a", 0, 0, 0.5975], ["Zn", "3a", 0, 0, 0.7985], ["O", "3a", 0, 0, 0.0499], ["O", "3a", 0, 0, 0.245], ["O", "3a", 0, 0, 0.4529], ["O", "3a", 0, 0, 0.6475], ["O", "3a", 0, 0, 0.8428]], "relaxed_in": "r²SCAN", "starting_structure": "a calculated one from the Alexandria database"}, "ground_state": {"method": "r²SCAN", "program": "dft", "energy_above_hull_meV_per_atom": 110, "magnetic_order": "none"}, "notes_on_the_results": {"notes": ["In r²SCAN the least direct gap is only 0.13 eV, under our limit of 0.3 eV, below which the response to a field may not be converged. So the spectrum's numbers are only as calculated, and none but the number of lines counts as a value.", "The second strongest line, at 373 cm⁻¹, is 87% as strong as the strongest, so a small error could make them change places.", "The Born charges, as means over directions and each element's atoms, are 2.36 for Cd, 2.30 for Zn and −2.35 for O."]}, "run_times": {"this_property": ["r²SCAN DFPT Γ-point phonons, permittivity and Born charges with their ground state (10 atoms, 242 k-points, 3,872-point k-mesh for the density and further k-points of its own for the field's response): 4.4 min on 16 vCPUs (Intel Xeon)."]}}